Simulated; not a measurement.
{"formula": "AuSe6Br2", "space_group": "P-1", "property": "magnetic ground state among collinear orders", "method": {"name": "r²SCAN+rVV10", "program": "dft", "known_error": "On insulators without a U in our tests, it told rightly whether a magnet has a net moment or is an antiferromagnet in 124 of 135, missed measured ordered moments by 0.4 μB on average, and gave an order to 9 of 22 that really have none. Its competing phases and elements may have used any of our builds. Put on one zero, their energies agreed within 0.13 meV per atom in nine of ten, but about one magnetic run in fifty ended in another state."}, "notes": ["The moments are spins alone, and a site's is that within a sphere whose radius is about 0.4 of its atom's shortest bond.", "A label such as Se2 counts that element's sites, in the structure's order.", "The values with spin–orbit coupling rest on a further run, with no atom moved and the spins started along c. All the others leave it out."], "caution": "Some of these results are doubtful; see the notes after them.", "values": {"magnetic_order": "antiferromagnetic", "kind_of_order_is_decided_in_this_method": true, "net_moment_μB_per_formula_unit": 0.0, "site_moments_μB": {"Au": [0.28, -0.28], "Se2": [0.07, -0.07], "Br": [0.11, -0.11]}, "with_spin_orbit": {"sizes_of_spin_moments_μB": {"Au": 0.28}}, "without_it_on_the_same_k_points": {"sizes_of_spin_moments_μB": {"Au": 0.28}}, "list_of_orders": [{"order": "the ground state's order (spins opposed in none of the Au–Au pairs at 4.31 Å, all at 7.76 Å and none at 8.04 Å)", "energy_meV_per_magnetic_atom": -21}, {"order": "spins opposed in all of the Au–Au pairs at 4.31 Å, none at 7.76 Å and all at 8.04 Å", "energy_meV_per_magnetic_atom": -17.9}, {"order": "spins opposed in none of the Au–Au pairs at 4.31 Å, all at 7.76 Å and all at 8.04 Å", "energy_meV_per_magnetic_atom": -15.7}, {"order": "spins opposed in all of the Au–Au pairs at 4.31 Å, none at 7.76 Å and none at 8.04 Å", "energy_meV_per_magnetic_atom": -11.4}, {"order": "parallel spins", "energy_meV_per_magnetic_atom": 0}]}, "structure": {"cell": {"a": 4.299, "b": 7.752, "c": 8.038, "alpha": 66.51, "beta": 87.55, "gamma": 83.39}, "sites": [["Au", "1a", 0, 0, 0], ["Se", "2i", 0.0752, 0.516, 0.7634], ["Se", "2i", 0.1637, 0.7223, 0.2888], ["Se", "2i", 0.1562, 0.2231, 0.4809], ["Br", "2i", 0.429, 0.8392, 0.8493]], "relaxed_in": "r²SCAN+rVV10", "starting_structure": "a calculated one, made by putting other elements into a structure from the Materials Project or the Crystallography Open Database and relaxing it with the learned potential PET-OMat"}, "ground_state": {"method": "r²SCAN+rVV10", "program": "dft", "energy_above_hull_meV_per_atom": 27}, "notes_on_the_results": {"notes": ["By their coarse meshes of k-points, the list's energies can be several meV off.", "Spins are parallel out to 4.30 Å, and opposed in all of the Au–Au pairs at 7.75 Å and in none at 8.04 Å. The spins form alternating (010) layers, 7.1 Å apart.", "This is the lowest state found from 13 collinear starts. The list's distances and energies, per Au, are from rougher runs with fewer k-points, on the structure relaxed from parallel spins. With the two compared states relaxed and with the full k-points, this state lies 22 meV per Au below parallel spins. The list leaves out further states, from −7.0 up.", "By our own fit to the orders' energies, the couplings compete. So a non-collinear order, which this search leaves out, may be lower.", "In r²SCAN+rVV10, a gap as narrow as this crystal's is often half the real one, or less."]}}